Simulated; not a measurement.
{"formula": "KFe3(HAsO4)2(AsO4)2", "space_group": "C2/c", "property": "a calculation that gave no result", "of": {"calculation": "magnetocrystalline anisotropy", "settings": {"functional": "r2SCAN", "self-consistent": false}}, "method": {"name": "magnetocrystalline anisotropy, for the crystal as relaxed in r²SCAN+U (U = 2.5 eV on Fe)", "program": "dft"}, "notes": ["The remaining notes are on the crystal's structure and ground state.", "A non-collinear magnetic order, of which none was calculated, may be lower.", "In our tests on oxides, the gap in r²SCAN with a U missed measured ones by 0.5 eV on average, and was about as often too wide as too narrow.", "r²SCAN+U can choose the wrong magnetic order, or give one to a crystal that really has none."], "structure": {"cell": {"a": 19.081, "b": 6.603, "c": 11.002, "beta": 100.27}, "sites": [["K", "4e", 0, 0.1602, 0.25], ["Fe", "4c", 0.25, 0.25, 0], ["Fe", "8f", 0.1495, 0.4789, 0.2258], ["H", "8f", 0.0379, 0.2505, 0.6002], ["As", "8f", 0.0783, 0.3397, 0.9487], ["As", "8f", 0.1977, 0.0202, 0.7295], ["O", "8f", 0.0072, 0.1764, 0.9084], ["O", "8f", 0.071, 0.4559, 0.0817], ["O", "8f", 0.0808, 0.4902, 0.337], ["O", "8f", 0.1464, 0.1777, 0.2466], ["O", "8f", 0.1468, 0.2228, 0.6882], ["O", "8f", 0.1486, 0.1846, 0.9655], ["O", "8f", 0.2377, 0.441, 0.14], ["O", "8f", 0.24, 0.476, 0.8642]], "relaxed_in": "r²SCAN+U (U = 2.5 eV on Fe)", "starting_structure": "a measured one from the Crystallography Open Database"}, "ground_state": {"method": "r²SCAN+U", "program": "dft", "energy_above_hull_meV_per_atom": 0, "magnetic_order": "antiferromagnetic"}, "notes_on_the_results": {"notes": ["The anisotropy is not settled, since the spins' response to spin–orbit coupling comes out unstable. An unstable response may be the method's fault, or the calculated collinear order may be no minimum."]}, "run_times": {"this_calculation": ["r²SCAN single point with force-theorem magnetic anisotropy, stopped by an error, 2 runs (104 atoms, 8 k-points, spin-polarised): 11 to 18 min each on 16 vCPUs.", "r²SCAN single point with force-theorem magnetic anisotropy, stopped by an error (104 atoms, 8 k-points, spin-polarised): 17 min on 32 vCPUs (Intel Xeon).", "Together these used 17 vCPU-hours."]}}